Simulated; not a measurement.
{"formula": "KAsO2", "space_group": "Pbcm", "property": "Seebeck coefficient against doping and temperature", "of": {"carriers": "holes"}, "method": {"name": "Boltzmann equation at a constant relaxation time, on HSE06's bands with spin–orbit coupling, as our own script fitted them to its levels and r²SCAN's", "program": "The DFT code and BoltzTraP2 26.3.1", "known_error": "In our only tests with gaps over 1 eV in r²SCAN, on three oxides and TiCoSb, whose gaps reach 2.2 eV, it fell short of all 14 measured coefficients, typically by a third."}, "notes": ["BoltzTraP2 interpolated the bands from 244 k-points that symmetry leaves distinct, and misses further points near the edges by about 2 meV.", "Each mass is that of one parabolic band with as many holes and the same conductivity or Seebeck coefficient.", "The values without an axis are for grains of all orientations side by side.", "While one sign of carrier conducts, the coefficient depends on how the relaxation time changes with energy, and not on its length. The second set of values has scattering in proportion to the density of states, which in doped crystals missed measurements by more, nearly always falling short, and sometimes had the wrong sign.", "Doping only moves the Fermi level in the static crystal's bands, which is crude at 10²¹ per cm³. Phonon drag and polarons are left out, and whether the crystal can be so doped or so heated isn't calculated.", "The remaining notes are on the crystal's structure and ground state.", "The gap in r²SCAN is typically 20 to 30% too narrow, by our tests."], "caution": "Some of these results are doubtful; see the notes after them.", "values": {"net_doping_per_cm3": [1e+18, 1e+19, 1e+20, 1e+21], "seebeck_coefficient_microvolt_per_K": {"300 K": [762, 563, 367, 183], "600 K": [836, 637, 439, 242], "900 K": [862, 663, 465, 266]}, "seebeck_coefficient_with_scattering_by_density_of_states_microvolt_per_K": {"300 K": [688, 490, 294, 123], "600 K": [799, 601, 403, 215], "900 K": [864, 666, 468, 276]}, "seebeck_coefficient_by_axis_microvolt_per_K": {"a": {"300 K": [746, 548, 351, 168], "600 K": [820, 622, 423, 227], "900 K": [847, 649, 450, 252]}, "b": {"300 K": [794, 596, 399, 211], "600 K": [854, 656, 457, 258], "900 K": [870, 672, 473, 273]}, "c": {"300 K": [748, 550, 353, 167], "600 K": [829, 630, 432, 238], "900 K": [865, 667, 468, 271]}}, "conductivity_over_relaxation_time_1e18_per_ohm_m_s": {"300 K": [0.0049, 0.049, 0.48, 4.4], "600 K": [0.0036, 0.036, 0.36, 3.4], "900 K": [0.0029, 0.029, 0.29, 2.8]}, "conductivity_over_relaxation_time_by_axis_1e18_per_ohm_m_s": {"a": {"300 K": [0.0054, 0.053, 0.53, 4.5], "600 K": [0.0035, 0.035, 0.35, 3.2], "900 K": [0.0026, 0.026, 0.26, 2.5]}, "b": {"300 K": [0.0046, 0.046, 0.46, 4.6], "600 K": [0.0042, 0.042, 0.42, 4.1], "900 K": [0.0036, 0.036, 0.36, 3.5]}, "c": {"300 K": [0.0048, 0.047, 0.47, 4.1], "600 K": [0.0032, 0.032, 0.32, 3.0], "900 K": [0.0025, 0.025, 0.25, 2.4]}}, "fermi_level_below_the_valence_band_top_eV": {"300 K": [-0.16, -0.11, -0.04, 0.02], "600 K": [-0.39, -0.27, -0.15, -0.03], "900 K": [-0.64, -0.46, -0.28, -0.09]}, "conductivity_mass_in_electron_masses": {"300 K": [5.8, 5.8, 5.8, 6.4], "600 K": [7.8, 7.8, 7.8, 8.2], "900 K": [9.7, 9.7, 9.7, 10]}, "seebeck_mass_in_electron_masses": {"300 K": [8.0, 8.0, 8.0, 8.2], "600 K": [7.1, 7.1, 7.1, 6.9], "900 K": [5.8, 5.8, 5.8, 5.6]}, "highest_power_factor_over_relaxation_time_1e10_W_per_m_K2_s": {"300 K": 15, "600 K": 20, "900 K": 20}, "doping_at_that_power_factor_per_cm3": {"300 K": 1e+21, "600 K": 1e+21, "900 K": 1e+21}, "seebeck_coefficient_at_that_power_factor_microvolt_per_K": {"300 K": 183, "600 K": 242, "900 K": 266}, "gap_of_these_bands_eV": 5.13}, "structure": {"cell": {"a": 7.189, "b": 7.434, "c": 5.393}, "sites": [["K", "4d", 0.1351, 0.0947, 0.25], ["As", "4d", 0.3535, 0.6245, 0.25], ["O", "4c", 0.765, 0.25, 0], ["O", "4d", 0.2133, 0.4423, 0.25]], "relaxed_in": "r²SCAN", "starting_structure": "a measured one from the Crystallography Open Database"}, "ground_state": {"method": "r²SCAN", "program": "dft", "energy_above_hull_meV_per_atom": 0, "magnetic_order": "none"}, "notes_on_the_results": {"notes": ["The holes are so heavy that they may hop rather than move in bands, which the calculation assumes.", "The bands are r²SCAN's, corrected by a fit to HSE06's own levels at 38 k-points. Near the edges the fit misses a point that is left out of it by about 6 meV, on average.", "The bands have a gap of 5.13 eV, against a gap of 4.25 eV in r²SCAN with spin–orbit coupling.", "Within 0.3 eV of their top, the valence bands have maxima at the zone-boundary point k = (0.5, 0, 0.5) (one valley, shared by 2 bands), at a point near k = (0.5, 0.5, 0.31) (2 valleys, 0.09 eV lower), at Γ (one valley, 0.09 eV lower), at the zone-boundary point k = (0.5, 0.5, 0.5) (one valley, 0.13 eV lower) and further off at other points. Here k is in the reciprocal axes of the conventional cell. Valleys with a barrier of under 15 meV between them count as one.", "The highest power factor is sought among the dopings of 10¹⁷ to 10²¹ per cm³ that give the coefficient the carriers' own sign, and leave the Fermi level within 0.5 eV of the gap. At 300, 600 and 900 K it is still rising at one of those limits."]}, "run_times": {"this_property": ["r²SCAN+SOC single point with band energies, 7 runs (16 atoms, 54 k-points): from 14 s (bands at 36 k-points) to 42 s (bands at 90 k-points) on 16 vCPUs (AMD EPYC), summing to 2.9 min.", "Gaussian-process model of a hybrid's correction to the bands, 3 runs: 2 s each on 4 vCPUs, summing to 6 s.", "HSE06+SOC single point with band energies, 4 runs (16 atoms, 3×3×3 k-mesh, light settings): from 52 s (bands at 6 k-points) to 72 s (bands at 9 k-points) on 32 vCPUs (AMD EPYC), summing to 4.2 min.", "BoltzTraP2, band interpolation and Boltzmann transport (16 atoms, 11 bands, 244 irreducible k-points): 4 s on 4 vCPUs (Intel Xeon).", "BoltzTraP2, band interpolation and search for valleys (16 atoms, 11 bands, 244 irreducible k-points): 2 s on 4 vCPUs (Intel Xeon).", "Together these used 3.0 vCPU-hours."]}}